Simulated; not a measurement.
{"formula": "PrCdAsO", "space_group": "P4/nmm", "property": "band gap", "method": {"name": "HSE06, without phonons or spin–orbit coupling", "program": "our DFT code", "known_error": "In our tests on six semiconductors with 4f electrons in the core, HSE06's gap was narrower than the measured one, mostly an edge of absorption, by 0.35 eV on average and by up to 0.6."}, "notes": ["Real 4f levels can lie within the gap, and absorb light below it.", "The remaining notes are on the crystal's structure and ground state.", "Pr is calculated as trivalent, with its 4f electrons held in the core, so their moment and levels are left out. Its PAW file is pslibrary's, regenerated with an added f projector that was set by agreement with VASP.", "Pr's filled 4f level can really lie above the anions' bands, and narrow the gap greatly. Pr₂O₃'s measured optical gap is 3.9 eV (quoted by Boust et al., arXiv:2110.00400), while in our test HSE06 gave 5.3 with Pr's 4f shell frozen."], "structure": {"origin_choice": 2, "cell": {"a": 4.201, "c": 9.302}, "sites": [["Pr", "2c", 0.25, 0.25, 0.3772], ["Cd", "2a", 0.75, 0.25, 0], ["As", "2c", 0.25, 0.25, 0.8074], ["O", "2b", 0.75, 0.25, 0.5]], "relaxed_in": "r²SCAN", "starting_structure": "a calculated one, made by putting other elements into a structure from the Materials Project or the Crystallography Open Database and relaxing it with the learned potential PET-OMat"}, "values": {"band_gap_eV": 1.71, "gap_type": "direct", "valence_top_at": "Γ", "conduction_bottom_at": "Γ", "least_direct_gap_eV": 1.71}, "ground_state": {"method": "r²SCAN", "program": "our DFT code", "energy_above_hull_meV_per_atom": 0, "band_gap_eV": 1.47, "magnetic_order_without_4f_moments": "none"}, "run_times": {"this_property": ["Our DFT code, HSE06 single point with band energies (8 atoms, 147 k-points, bands at 5 k-points): 3.5 min on 16 vCPUs (Intel Xeon)."]}}